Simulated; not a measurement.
{"formula": "Cs2PdH4", "space_group": "P4_2/mnm", "property": "effective masses", "method": {"name": "r²SCAN+rVV10 without spin–orbit coupling or phonons, as the bare bands' conductivity masses, averaged over each edge's carriers at 300 K", "program": "The DFT code and BoltzTraP2 26.3.1"}, "notes": ["A carrier's mass is the harmonic mean over directions.", "The distance to the next band is the least at one k-point, among the states within 0.1 eV of the edge.", "The remaining notes are on the crystal's structure and ground state.", "The gap in r²SCAN+rVV10 is typically 20 to 30% too narrow, by our tests."], "caution": "Some of these results are doubtful; see the notes after them.", "values": {"electron_mass_mₑ": 1.2, "electron_masses_by_direction_mₑ": {"in the ab plane": 2.6, "along c": 0.59}, "electron_density_of_states_mass_mₑ": 1.6, "effective_density_of_conduction_states_at_300_K_per_cm3": 5.1e+19, "conduction_bottom_at": "Γ", "distance_to_the_next_conduction_band_eV": 0.47, "hole_mass_mₑ": 11, "hole_masses_by_direction_mₑ": {"in the ab plane": 16, "along c": 7.1}, "hole_density_of_states_mass_mₑ": 13, "effective_density_of_valence_states_at_300_K_per_cm3": 1.2e+21, "valence_top_at": "Γ", "distance_to_the_next_valence_band_eV": 0.0}, "structure": {"cell": {"a": 6.139, "c": 8.751}, "sites": [["Cs", "4d", 0, 0.5, 0.25], ["Pd", "2a", 0, 0, 0], ["H", "4e", 0, 0, 0.1883], ["H", "4f", 0.19, 0.19, 0]], "relaxed_in": "r²SCAN+rVV10", "starting_structure": "a calculated one from the Materials Project"}, "ground_state": {"method": "r²SCAN+rVV10", "program": "dft", "energy_above_hull_meV_per_atom": 0, "magnetic_order": "none"}, "notes_on_the_results": {"on_the_method": {"known_error": "We have no test on bands as narrow as its holes', whose masses depend strongly on the functional, and whose real carriers often hop as small polarons, while in our tests the electrons' masses of 12 semiconductors were 8% off HSE06's."}}, "run_times": {"this_property": ["r²SCAN+rVV10 single point with band energies (14 atoms, 36 k-points, bands at 24 k-points): 11 s on 4 vCPUs (AMD EPYC).", "r²SCAN+rVV10 single point with band energies, 4 runs (14 atoms, 36 k-points): from 9 s (bands at 129 k-points) to 15 s (bands at 245 k-points) on 16 vCPUs (AMD EPYC), summing to 46 s.", "BoltzTraP2, band interpolation and Boltzmann transport (14 atoms, 6 bands, 374 irreducible k-points): 4 s on 4 vCPUs (AMD EPYC).", "Together these used 13 vCPU-minutes."]}}